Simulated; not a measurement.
{"formula": "CaFe2Sb2(PO4)6", "space_group": "R-3", "property": "surface energy and band edges", "of": {"face": "(1 0 -1 4)", "termination": "half a plane of O, with 2 O at 0.29 Å and FeSb at 0.40 Å beneath it as cut"}, "method": {"name": "r²SCAN+U (U = 2.5 eV on Fe) on a slab, with HSE06 for the band edges that are marked so", "program": "dft", "known_error": "Magnets with a gap are untested, and on ten faces of other crystals ionisation energies were on average 0.8 eV too low in r²SCAN and 0.4 eV off in HSE06, and up to 1.7 and 1.1 too low. No slab in those tests had a U."}, "notes": ["The slab was started in the crystal's magnetic order, and no other was tried at the face.", "The band edges are the crystal's own, and leave out the face's states in the gap.", "The moments are sizes, for each element's outermost atoms, however deep those lie. Each is within a sphere whose radius is about 0.4 of its atom's shortest bond, so a change in that bond at the face changes the value by that alone.", "The cut leaves half of one plane on each side, and a face that ends in a whole plane can have very different values.", "The cut breaks 4.0 Fe–O (2.07 Å), 4.0 Sb–O (1.95 Å) and 2.0 Ca–O (2.43 Å) bonds per nm², besides 2.0 Ca–O (3.25 Å) contacts, for the two new faces together.", "With a U, the d or f electrons at a face may have several states, and no other was sought.", "The slab is bare and stoichiometric. A learned potential (PET-OMat) chose its cut and starting positions, from which r²SCAN+U relaxed it, with its middle held. A reconstruction may have been missed.", "The values leave out spin–orbit coupling.", "The remaining notes are on the crystal's structure and ground state.", "In our tests on oxides, the gap in r²SCAN with a U missed measured ones by 0.5 eV on average, and was about as often too wide as too narrow.", "r²SCAN+U can choose the wrong magnetic order, or give one to a crystal that really has none."], "values": {"surface_energy_J_per_m2": 1.06, "ionisation_energy_eV": 8.06, "electron_affinity_eV": 4.8, "ionisation_energy_hse06_eV": 8.79, "electron_affinity_hse06_eV": 4.36, "gap_at_face_eV": 0.88, "filled_surface_states_above_valence_top_eV": 0.44, "empty_surface_states_below_conduction_bottom_eV": 1.93, "tensile_surface_stress_averaged_over_directions_N_per_m": -0.2, "outer_atoms_move_out_from_slab_middle_A": {"O": 0.0}, "moment_within_spheres_of_topmost_atoms_μB": {"Fe": 3.84}, "their_moment_within_spheres_in_the_crystal_μB": {"Fe": 4.05}}, "structure": {"cell": {"a": 8.283, "c": 22.412}, "sites": [["Ca", "3a", 0, 0, 0], ["Fe", "6c", 0, 0, 0.147], ["Sb", "6c", 0, 0, 0.351], ["P", "18f", 0.0028, 0.2924, 0.7498], ["O", "18f", 0.0087, 0.8055, 0.1928], ["O", "18f", 0.0337, 0.1985, 0.0843], ["O", "18f", 0.0828, 0.2255, 0.6978], ["O", "18f", 0.0873, 0.2219, 0.4008]], "relaxed_in": "r²SCAN+U (U = 2.5 eV on Fe)", "starting_structure": "a calculated one from the Materials Project", "slab": {"atoms": 175, "thickness_A": 22.1, "surface_cell": {"a": 8.28, "b": 12.14, "gamma": 90.0}}}, "ground_state": {"method": "r²SCAN+U", "program": "dft", "energy_above_hull_meV_per_atom": 0, "magnetic_order": "antiferromagnetic"}, "run_times": {"this_property": ["The learned potential PET-OMat, first guess at the structure, which DFT may not use (35 atoms): 20 s on 4 vCPUs (AMD EPYC).", "The learned potential PET-OMat, screening and relaxations of candidate slabs, 6 runs: from 7 s (at most 96 atoms) to 22 min (at most 200 atoms, 12 faces) on 16 vCPUs (AMD EPYC), summing to 43 min.", "r²SCAN+U relaxation in a fixed cell, 6 runs (spin-polarised, cell with vacuum): from 73 s (70 atoms, 4 k-points, 10 steps) to 16 min (175 atoms, 6 k-points, 11 steps) on 16 vCPUs, summing to 35 min.", "r²SCAN+U single point, 3 runs (spin-polarised): from 1.8 min (70 atoms, 9 k-points, cell with vacuum) to 2.8 min (35 atoms, 96 k-points) on 4 vCPUs, summing to 6.8 min.", "r²SCAN+U single point, 15 runs (spin-polarised): from 34 s (70 atoms, 4 k-points, cell with vacuum) to 27 min (105 atoms, 49 k-points, cell with vacuum) on 16 vCPUs, summing to 78 min.", "r²SCAN+U single point with band energies, 3 runs (spin-polarised, cell with vacuum): from 2.4 min (105 atoms, 9 k-points, bands at 8 k-points) to 27 min (175 atoms, 12 k-points, bands at 17 k-points) on 16 vCPUs (Intel Xeon), summing to 39 min.", "r²SCAN+U single point with band energies (35 atoms, 16 k-points, bands at 1 k-point, spin-polarised): 51 s on 4 vCPUs (Intel Xeon).", "HSE06 single point with band energies (35 atoms, 16 k-points, bands at 1 k-point, spin-polarised): 1.8 min on 16 vCPUs (Intel Xeon).", "HSE06 single point, 3 runs (4 k-points, spin-polarised, cell with vacuum): from 3.8 min (70 atoms) to 12 min (105 atoms) on 16 vCPUs (Intel Xeon), summing to 22 min.", "Together these used 59 vCPU-hours.", "These runs were for 4 cuts of its faces together."]}}